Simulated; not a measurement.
{"formula": "SrZnF4", "space_group": "I4_1/a", "property": "point defect", "of": {"defect": "interstitial Zn"}, "method": {"name": "HSE06 supercell at one k-point, with the atoms held where r²SCAN left them after a search in PBEsol, and corrected for its size", "program": "VASP 6.6.1, with our DFT code for the band gap and the permittivities, and pydefect 0.10.1 for the correction"}, "notes": ["Charges from +2 to 0 were calculated, in a supercell of 60 atoms whose images lie 10.4 Å apart. There, at one mean-value k-point, away from Γ, VASP relaxed seven defect structures with PBEsol, and then, with r²SCAN, the best at each charge that the defect held. A relaxation stops, often at its first step in the second functional, once it is predicted to gain under 4 meV more in the first or 8 meV in the second, and that gain is counted. One that runs out of steps may have up to 50 meV left. The size correction (after Kumagai and Oba) uses a static permittivity of 8.0 to 11.6 by axis.", "Only its likeliest places were calculated, so a lower one may have been missed. Only the nearest neighbours are listed, so longer bonds may be left out.", "The remaining notes are on the crystal's structure and ground state.", "The gap of a halide in r²SCAN is typically 25 to 35% too narrow, by our tests."], "caution": "Some of these results are doubtful; see the notes after them.", "values": {"host_band_gap_eV": 7.6, "stable_charges": [2, 0], "further_charges_may_be_stable": true, "transition_levels": [{"charges": "+2/0", "above_valence_band_eV": 5.55, "below_conduction_band_eV": 2.05}]}, "structure": {"origin_choice": 2, "cell": {"a": 5.445, "c": 11.635}, "sites": [["Sr", "4a", 0, 0.25, 0.125], ["Zn", "4b", 0, 0.25, 0.625], ["F", "16f", 0.1638, -0.0036, 0.7103]], "relaxed_in": "r²SCAN", "starting_structure": "a measured one from the Crystallography Open Database"}, "ground_state": {"method": "r²SCAN", "program": "our DFT code", "energy_above_hull_meV_per_atom": 17, "magnetic_order": "none"}, "notes_on_the_results": {"notes": ["VASP then ran HSE06 on three of the defect's structures and on the perfect cell, with the atoms held. Those are the states that were stable in r²SCAN or might become so, and the hybrid hasn't tested any other charge. The valence-band top is the perfect cell's highest level, moved by r²SCAN's step from its k-point to the true top, and the gap of 7.6 eV is HSE06's by our DFT code.", "As the Fermi level rises through the gap, the defect's charge goes from +2 to 0. (+2/0) lies 5.55 eV above the valence-band top and 2.05 eV below the conduction-band bottom. It takes more than one electron at once (negative U), and there the charge +1 lies 0.75 eV higher. No negative state was found to be stable in the gap.", "Counting from the valence-band top, the study from r²SCAN's energies, in the same gap, has (+2/0) at 5.38 eV.", "At a charge of +2, it has 6 F at 1.96 to 2.09 Å, and one Zn atom has moved 0.8 Å away from it. At a charge of 0, it has 3 F at 2.01 to 2.13 Å and 1 Zn at 2.34 Å, and one F atom has moved 1.2 Å away from it.", "No run was made at a negative charge, since the search stops where PBEsol shows no level of the defect's own for more electrons, so such a state isn't ruled out.", "HSE06 often makes so wide a gap too narrow, by a few tenths of an eV or, in the widest, by over 2 eV, so levels may lie further from one edge or both than is given, and one just inside the true gap may be missed.", "Another form of this crystal is 2 meV per atom lower, so this one may be unstable to a distortion that this supercell can't hold."], "on_the_method": {"known_error": "This sort of defect wasn't checked systematically, but donors' levels deeper than 0.1 eV were 0.3 eV from measured ones on average, and anion vacancies' 0.5 eV."}}, "run_times": {"this_property": ["Our DFT code, r²SCAN single point (12 atoms, 75 k-points): 8 s on 4 vCPUs (AMD EPYC).", "Our DFT code, HSE06 single point with band energies (12 atoms, 32 k-points, bands at 1 k-point): 25 s on 16 vCPUs (AMD EPYC).", "Our DFT code, r²SCAN single point with band energies (12 atoms, 128 k-points, bands at 4 k-points): 9 s on 4 vCPUs (AMD EPYC).", "Our DFT code, r²SCAN DFPT Γ-point phonons, permittivity and Born charges with their ground state (12 atoms, 75 k-points, further k-points of its own for the field's response): 16 s on 16 vCPUs (AMD EPYC).", "pydefect, finite-size charge corrections, 9 runs: 2 to 4 s each on 4 vCPUs (AMD EPYC), summing to 24 s.", "Its runs, timed or not, include those on the perfect crystal, and the semilocal search for the defect's structures."]}}